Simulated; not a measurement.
{"formula": "SnGeSe4", "space_group": "P-42c", "property": "band gap under pressure", "method": {"name": "r²SCAN+rVV10, from cells of slightly less and more volume with the shape and atoms relaxed, at 0 K", "program": "dft", "known_error": "In our tests of r²SCAN on nine mostly stiff crystals without moments, the gap's dE/d ln V was on average 1.0 eV from the measured one and its dE/dP 7 meV per GPa, though a soft crystal's error per GPa can be many times that."}, "notes": ["The slopes leave out spin–orbit coupling, which can change them."], "caution": "The crystal's structure or ground state is in some doubt; see the notes after the results.", "values": {"gap_slope_with_pressure_meV_per_GPa": -93.0, "gap_slope_with_log_volume_eV": 2.31, "least_direct_gap_slope_with_log_volume_eV": 2.31, "hydrostatic_bulk_modulus_GPa": 24.9}, "structure": {"cell": {"a": 5.866, "c": 9.937}, "sites": [["Sn", "2e", 0, 0, 0], ["Ge", "2b", 0.5, 0, 0.25], ["Se", "8n", 0.2611, 0.2757, 0.6258]], "relaxed_in": "r²SCAN+rVV10", "starting_structure": "a calculated one from the Alexandria database"}, "ground_state": {"method": "r²SCAN+rVV10", "program": "dft", "energy_above_hull_meV_per_atom": 39, "band_gap_eV": 0.81, "band_gap_with_spin_orbit_eV": 0.77, "magnetic_order": "none"}, "notes_on_the_results": {"notes": ["With 2% less and more volume (steps of 0.02 in ln V), and the shape and atoms relaxed, the pressure changes by +0.52 and −0.48 GPa, which is a bulk modulus of 24.9 GPa. Each 1% of volume changes a by 0.64% and c by −0.27%.", "The r²SCAN+rVV10 gap changes by −48 meV when squeezed and by +44 meV when stretched, so dE/d ln V is 2.31 eV and dE/dP is −93.0 meV per GPa.", "The gap stays direct, so the least direct gap has nearly the same slope.", "The remaining notes are on the crystal's structure and ground state.", "At its size, the gap in r²SCAN+rVV10 is typically 20 to 40% too narrow, by our tests, and can be under half the real one."]}, "run_times": {"this_property": ["r²SCAN+rVV10 relaxation in a fixed cell, 7 runs (12 atoms, 128 k-points): from 11 s (1 step) to 21 s (4 steps) on 16 vCPUs (AMD EPYC), summing to 1.8 min.", "r²SCAN+rVV10 single point with band energies, 3 runs (12 atoms, 64 k-points, bands at 46 k-points): 11 to 15 s each on 16 vCPUs (AMD EPYC), summing to 40 s.", "Together these used 40 vCPU-minutes."]}}